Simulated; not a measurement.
{"formula": "Co2NiGe", "space_group": "I4/mmm", "property": "band gap", "method": {"name": "HSE06, without phonons or spin–orbit coupling", "program": "dft", "known_error": "In our tests HSE06 closed several narrow gaps, of up to 0.3 eV, and an optical one of 0.75 eV. A zero can also be false where the real crystal has a lower symmetry."}, "notes": ["The remaining notes are on the crystal's structure and ground state.", "r²SCAN puts the magnetic metals Cr, Fe and Co too low in energy beside many of their compounds, so one that has been made can seem unstable, most of all where that element is among its competing phases.", "r²SCAN can give a metal moments that are too large, or that the real one lacks, and can choose the wrong order."], "caution": "The crystal's structure or ground state is in some doubt; see the notes after the results.", "structure": {"cell": {"a": 3.523, "c": 7.315}, "sites": [["Co", "4d", 0, 0.5, 0.25], ["Ni", "2a", 0, 0, 0], ["Ge", "2b", 0, 0, 0.5]], "relaxed_in": "r²SCAN", "starting_structure": "a calculated one from the Alexandria database"}, "values": {"band_gap_eV": 0.0}, "ground_state": {"method": "r²SCAN", "program": "dft", "energy_above_hull_meV_per_atom": 109, "band_gap_eV": 0.0, "magnetic_order": "ferromagnetic", "kind_of_order_is_decided_in_this_method": false}, "notes_on_the_results": {"notes": ["Neither spin has a gap at the Fermi level in HSE06.", "The remaining notes are on the crystal's structure and ground state.", "Another structure of this formula, one built by analogy with a form of Co₂FeGe, in space group Fm-3m, lies 14 meV per atom below the crystal.", "The magnetic order is undecided, since the lowest states are too close to rank with confidence."]}, "run_times": {"this_property": ["HSE06 single point with band energies (4 atoms, 432 k-points, bands at 8 k-points, spin-polarised): 24 s on 16 vCPUs (AMD EPYC).", "HSE06 single point (4 atoms, 432 k-points, spin-polarised): 13 s on 16 vCPUs (AMD EPYC).", "Together these used 9.9 vCPU-minutes."]}}